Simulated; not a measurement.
{"formula": "BiInSe2", "space_group": "R3m", "property": "surface energy and band edges", "of": {"face": "(1 0 -1 1)", "terminations": ["Se, with In at 0.81 Å beneath it as cut", "Se, with Bi at 1.47 Å beneath it as cut"]}, "method": {"name": "r²SCAN+rVV10 on a slab", "program": "dft"}, "notes": ["The cut breaks 9.1 In–Se (3.03 to 3.47 Å) and 6.1 Bi–Se (2.89 to 3.03 Å) bonds per nm², for the two new faces together.", "The slab's two sides differ, so its energy and stress are their means, and any pair of numbers is in the order of the terminations.", "The slab is bare and stoichiometric. A learned potential (PET-OMat) chose its cut.", "The values leave out spin–orbit coupling.", "The remaining notes are on the crystal's structure and ground state.", "The ground state's two gaps alone don't show whether spin–orbit coupling has inverted the bands.", "Without spin–orbit coupling, the gap in r²SCAN+rVV10 of a compound of Pb, Bi or Po can be far wider than the real one, as it is in PbTe and Bi₂Te₃.", "With spin–orbit coupling a gap in r²SCAN+rVV10 is usually too narrow, unless the bands are inverted, so it needn't be nearer the real one than the gap without."], "caution": "Some of these results are doubtful; see the notes after them.", "values": {"mean_surface_energy_J_per_m2": null, "ionisation_energy_eV": null, "electron_affinity_eV": null}, "structure": {"cell": {"a": 4.157, "c": 23.44}, "sites": [["Bi", "3a", 0, 0, 0], ["In", "3a", 0, 0, 0.1759], ["Se", "3a", 0, 0, 0.4023], ["Se", "3a", 0, 0, 0.5879]], "relaxed_in": "r²SCAN+rVV10", "starting_structure": "a calculated one from the Alexandria database", "slab": {"atoms": 24, "thickness_A": 21.4, "surface_cell": {"a": 4.16, "b": 8.17, "gamma": 104.7}}}, "ground_state": {"method": "r²SCAN+rVV10", "program": "dft", "energy_above_hull_meV_per_atom": 115, "magnetic_order": "none"}, "notes_on_the_results": {"notes": ["As cut, the slab has an electric field inside, from a polar cut or from charge that passes between its sides, and it wasn't relaxed. Another termination of this face needn't have one. Such a field tilts a slab's levels, and makes its energy depend on its thickness. So its figures are unreliable, and none is given as a value.", "The remaining notes are on the crystal's structure and ground state.", "Another structure of this formula, one built by analogy with a form of TlBiSe₂, in space group R-3m, lies 26 meV per atom below the crystal."], "on_the_method": {"known_error": "None applies, since it gives no value."}}, "run_times": {"this_property": ["The learned potential PET-OMat, first guess at the structure, which DFT may not use (4 atoms): 7 s on 4 vCPUs (AMD EPYC).", "The learned potential PET-OMat, screening and relaxations of candidate slabs, 5 runs (at most 128 atoms): from 32 s (1 face) to 1.8 min (13 faces) on 16 vCPUs, summing to 4.7 min.", "r²SCAN+rVV10 single point, 26 runs: from 26 s (12 atoms, 169 k-points, cell with vacuum) to 8.1 min (64 atoms, 39 k-points, cell with vacuum) on 16 vCPUs, summing to 54 min.", "r²SCAN+rVV10 single point, 14 runs: from 6 s (4 atoms, 245 k-points) to 2.3 min (4 atoms, 1,729 k-points) on 4 vCPUs, summing to 7.8 min.", "r²SCAN+rVV10 relaxation in a fixed cell, 2 runs (12 k-points, cell with vacuum, 6 steps): 66 s (40 atoms) and 85 s (56 atoms) on 16 vCPUs (AMD EPYC).", "r²SCAN+rVV10 single point with band energies (56 atoms, 14 k-points, bands at 21 k-points, cell with vacuum): 5.6 min on 16 vCPUs (Intel Xeon).", "r²SCAN+rVV10 single point with band energies (4 atoms, 196 k-points, bands at 1 k-point): 4 s on 4 vCPUs (AMD EPYC).", "HSE06 single point with band energies (4 atoms, 196 k-points, bands at 7 k-points): 24 s on 16 vCPUs (AMD EPYC).", "HSE06 single point (40 atoms, 4 k-points, cell with vacuum): 4.5 min on 16 vCPUs (Intel Xeon).", "Together these used 20 vCPU-hours.", "These runs were for 10 cuts of its faces together."]}}